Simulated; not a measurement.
{"formula": "LaIr2Al2", "space_group": "I4/mmm", "property": "relaxed structure and formation energy", "method": {"name": "r²SCAN", "program": "our DFT code", "known_error": "On alloys and other crystals with few anions or none in our tests, it missed measured formation enthalpies by 0.05 eV per atom and volumes by 1.5% on average. Its competing phases and elements may have used any of our builds. Put on one zero, their energies agreed within 0.13 meV per atom in nine of ten, but about one magnetic run in fifty ended in another state."}, "notes": ["A learned potential took the relaxation's first steps, and DFT finished it. No distortion of lower symmetry was looked for, except any that an order of spins or orbitals brings, so the crystal may be unstable against one.", "The values with spin–orbit coupling rest on a further run, with no atom moved. All the others leave it out. In our tests on six compounds, our DFT code and VASP differed by 0.01 eV per atom on average in the coupling's effect on the formation energy.", "The hull is built from a list of measured and predicted phases of these elements, in the same method. Most of those were relaxed by a learned potential and then loosely by DFT, which in a few left the potential's cell as it was.", "In our tests the cohesive energies of 22 transition metals missed by 0.4 eV per atom on average, and a compound carries its elements' errors in proportion.", "The states at the Fermi level are averaged over about 0.1 eV.", "The formation energy is relative to double hcp La, fcc Ir and fcc Al."], "values": {"formation_energy_eV_per_atom": -0.907, "energy_above_hull_meV_per_atom": 59, "cohesive_energy_eV_per_atom": 5.98, "band_gap_eV": 0.0, "states_at_fermi_level_per_eV_per_atom": 0.47, "unenhanced_sommerfeld_coefficient_mJ_per_K2_per_mol_of_atoms": 1.12, "density_g_per_cm3": 10.05, "volume_Å3_per_atom": 19.08, "magnetic_order": "none", "formation_energy_with_spin_orbit_eV_per_atom": -0.89, "band_gap_with_spin_orbit_eV": 0.0, "states_at_fermi_level_with_spin_orbit_per_eV_per_atom": 0.49, "dimensions_of_bonding": 3, "is_polar": false, "nearest_neighbours_Å": {"Ir–Al": 2.45, "La–Ir": 3.34}, "neighbours": {"La": "8 Ir at 3.34 Å and 8 Al at 3.36 Å", "Ir": "4 Al at 2.45 Å, 4 Ir at 3.06 Å and 4 La at 3.34 Å", "Al": "4 Ir at 2.45 Å, 1 Al at 2.78 Å and 4 La at 3.36 Å"}, "lowest_mixture_of_other_formulas": [{"formula": "LaIrAl", "space_group": "Pnma", "share_of_atoms": 0.6, "formation_energy_eV_per_atom": -0.888, "structure_is_by_analogy": true}, {"formula": "IrAl", "space_group": "Pm-3m", "share_of_atoms": 0.4, "formation_energy_eV_per_atom": -1.037, "structure_is_from": "the Materials Project"}], "energy_above_that_mixture_meV_per_atom": 41}, "structure": {"cell": {"a": 4.33, "c": 10.175}, "sites": [["La", "2a", 0, 0, 0], ["Ir", "4d", 0, 0.5, 0.25], ["Al", "4e", 0, 0, 0.3633]], "relaxed_in": "r²SCAN", "before_relaxation": {"source": "a calculated one from the Alexandria database", "space_group": "I4/mmm", "cell": {"a": 4.342, "c": 10.188}, "sites": [["La", "2a", 0, 0, 0], ["Ir", "4d", 0, 0.5, 0.25], ["Al", "4e", 0, 0, 0.366]]}}, "notes_on_the_results": {"notes": ["The crystal lies 59 meV per atom above another structure of this formula, one from OQMD in space group P4/nmm. That structure has a formation energy of −0.966 eV per atom and 18.9 Å³ per atom, and is listed with 10 atoms in its primitive cell. On its own mesh of k-points, that structure's gap is zero in r²SCAN.", "No lower state came from starting with parallel or opposed spins."]}, "run_times": {"relaxation_and_ground_state": ["The learned potential PET-MAD, first guess at the structure, which DFT may not use (5 atoms): 20 s on 4 vCPUs (AMD EPYC).", "Our DFT code, r²SCAN single point, 11 runs: from 7 s (5 atoms, 400 k-points, spin-polarised, light settings) to 71 s (10 atoms, 216 k-points, spin-polarised, light settings) on 4 vCPUs (Intel Xeon), summing to 4.0 min.", "Our DFT code, r²SCAN single point (10 atoms, 256 k-points, spin-polarised, light settings): 27 s on 16 vCPUs (Intel Xeon).", "Our DFT code, r²SCAN relaxation, 2 runs (5 atoms): 11 s (400 k-points, 6 steps) and 12 s (972 k-points, 4 steps) on 4 vCPUs (Intel Xeon).", "Our DFT code, r²SCAN single point with band energies (5 atoms, 512 k-points, bands at 199 k-points): 18 s on 4 vCPUs (Intel Xeon).", "Our DFT code, r²SCAN single point with density of states (5 atoms, 243 k-points, 1,944-point k-mesh for the density of states): 17 s on 4 vCPUs (Intel Xeon).", "Our DFT code, r²SCAN+SOC single point with density of states (5 atoms, 243 k-points, 1,944-point k-mesh for the density of states): 13 s on 16 vCPUs (Intel Xeon).", "Together these used 32 vCPU-minutes."]}}